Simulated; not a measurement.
{"formula": "Rb4RhSbCl12", "space_group": "P4/mmm", "property": "Bader charges", "method": {"name": "r²SCAN+rVV10, with Bader's analysis of the density", "program": "our DFT code", "known_error": "In our tests on over 100 crystals, our DFT code's and VASP's mean charges of an element differed by 0.01 e in the median, and by about 0.3 e at most, in perchlorates, where our DFT code's match a calculation with all the electrons."}, "notes": ["A Bader charge is not an oxidation state: in a salt it's usually smaller, and in an alloy it also counts how the atoms share the space.", "Our own script averages the atoms' charges, and gives any maximum of the density on a bond between two like atoms of a non-metal or metalloid to those atoms.", "The values leave out spin–orbit coupling."], "caution": "The crystal's structure or ground state is in some doubt; see the notes after the results.", "values": {"mean_charges_e": {"Rb": 0.87, "Rh": 1.02, "Sb": 2.32, "Cl": -0.57}, "mean_basin_volumes_Å3": {"Rb": 26.7, "Rh": 13.2, "Sb": 12.2, "Cl": 29.4}}, "structure": {"cell": {"a": 6.994, "c": 9.917}, "sites": [["Rb", "4i", 0, 0.5, 0.2229], ["Rh", "1a", 0, 0, 0], ["Sb", "1d", 0.5, 0.5, 0.5], ["Cl", "2g", 0, 0, 0.2381], ["Cl", "2h", 0.5, 0.5, 0.2585], ["Cl", "4j", 0.2383, 0.2383, 0], ["Cl", "4k", 0.258, 0.258, 0.5]], "relaxed_in": "r²SCAN+rVV10", "starting_structure": "a calculated one from the Materials Project"}, "ground_state": {"method": "r²SCAN+rVV10", "program": "our DFT code", "energy_above_hull_meV_per_atom": 0, "magnetic_order": "none"}, "notes_on_the_results": {"notes": ["The remaining notes are on the crystal's structure and ground state.", "In r²SCAN+rVV10, a gap as narrow as this crystal's is often half the real one, or less."]}, "run_times": {"this_property": ["Our DFT code, r²SCAN+rVV10 single point with Bader charges (18 atoms, 96 k-points): 23 s on 4 vCPUs (AMD EPYC)."]}}